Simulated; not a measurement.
{"formula": "Y5Ge3", "space_group": "I4/mcm", "property": "magnetic ground state among collinear orders", "method": {"name": "r²SCAN", "program": "dft", "known_error": "On metals with no moment on V to Ni or in an f shell in our tests, it told rightly whether a magnet has a net moment or is an antiferromagnet in 4 of 7, gave moments to 7 of 18 that have no magnetic order, and made weak magnets' moments several times too large. Its competing phases and elements may have used any of our builds. Put on one zero, their energies agreed within 0.13 meV per atom in nine of ten, but about one magnetic run in fifty ended in another state."}, "notes": ["The moments are spins alone, and a site's is that within a sphere whose radius is about 0.4 of its atom's shortest bond.", "A label such as Y1 counts that element's sites, in the structure's order.", "The polarisation is averaged over about 0.1 eV."], "caution": "Some of these results are doubtful; see the notes after them.", "structure": {"cell": {"a": 7.758, "c": 13.39}, "sites": [["Y", "4c", 0, 0, 0], ["Y", "16l", 0.1602, 0.6602, 0.1449], ["Ge", "4a", 0, 0, 0.25], ["Ge", "8h", 0.3564, 0.8564, 0]], "relaxed_in": "r²SCAN", "starting_structure": "a calculated one from the Alexandria database"}, "values": {"magnetic_order": "ferromagnetic", "kind_of_order_is_decided_in_this_method": true, "net_moment_μB_per_formula_unit": 0.89, "magnetisation_T": 0.051, "site_moments_μB": {"Y1": 0.07, "Y2": 0.08, "Ge1": -0.06}, "spin_polarisation_at_fermi_level_percent": 63, "list_of_orders": [{"order": "parallel spins", "energy_meV_per_magnetic_atom": 0}, {"order": "no moments", "energy_meV_per_magnetic_atom": 6.0}]}, "ground_state": {"method": "r²SCAN", "program": "dft", "energy_above_hull_meV_per_atom": 81}, "notes_on_the_results": {"notes": ["By their coarse meshes of k-points, the list's energies can be several meV off.", "The crystal lies 81 meV per atom above another structure of this formula, one from the Materials Project in space group P6_3/mcm.", "DFT often gives a metal weak moments that the real one lacks, so this one's may not be real.", "This is the lowest state found from seven collinear starts. The list's distances and energies, per Y, are from rougher runs with fewer k-points, on the structure relaxed from parallel spins. With the two compared states relaxed and with the full k-points, the best other state lies 5.1 meV per Y higher."]}}